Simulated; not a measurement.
{"formula": "ZrPdZn", "space_group": "P-62m", "property": "optical response and colour of a metal", "method": {"name": "r²SCAN", "program": "our DFT code", "known_error": "In our tests on 21 metals, its reflectance near 633 nm missed the measured one by 4 percentage points in the median, but by 19 to 28 in copper, TiN and AuAl₂, and in an earlier test by 38 in VN."}, "notes": ["The spectrum is that of independent particles, without local fields or spin–orbit coupling. The free electrons' damping isn't calculated, but taken as 0.1 eV. The transitions between bands are smeared by 0.1 eV, and their lifetimes, which would smooth peaks and dips, are left out.", "A reflectance is a flat surface's at normal incidence, and the colour is that of its mirror reflection in daylight. They and ε are means over polarisations. The film is free-standing and has that mean ε, and the sunlight is AM1.5G. The sphere is far smaller than the wavelength, and a value for a range is a mean over photon energy.", "The lowest plasmon is taken as the first energy at which ε₁ rises through zero with an ε₂ under 2, or under 5 if that zero is sharp. The strongest peak of energy loss can lie far higher. Over 8 eV ε₁ often grazes zero, so the plasmon can be many eV wide, and another zero could have counted. Its energy hasn't been tested against measurement."], "structure": {"cell": {"a": 7.198, "c": 3.456}, "sites": [["Zr", "3f", 0.3975, 0, 0], ["Pd", "1a", 0, 0, 0], ["Pd", "2d", "1/3", "2/3", 0.5], ["Zn", "3g", 0.7314, 0, 0.5]], "relaxed_in": "r²SCAN", "starting_structure": "a calculated one from the Open Quantum Materials Database"}, "values": {"unscreened_plasma_energy_of_free_electrons_eV": 3.42, "least_unscreened_plasma_energy_over_polarisations_eV": 2.73, "polarisation_of_plasmon_and_onset": "along c", "lowest_plasmon_eV": 13.28, "interband_onset_eV": null, "reflectance_percent": {"450 nm": 53, "550 nm": 56, "633 nm": 59, "650 nm": 58}, "permittivity_at_633_nm": {"ε1": -1.3, "ε2": 26}, "interband_ε2": {"0.5 eV": 117, "0.75 eV": 41, "1 eV": 28, "1.25 eV": 20, "1.5 eV": 21, "2 eV": 25, "3 eV": 12, "5 eV": 8.8}, "plasmonic_quality_−ε1/ε2_at_633_nm": 0.05, "colour_CIELAB": {"L*": 80, "a*": 0, "b*": 3, "C*": 3}, "sunlight_absorbed_by_an_opaque_piece_percent": 41, "daylight_through_a_10_nm_film_percent": 21, "width_of_hyperbolic_range_eV": 0.0, "absorption_of_a_small_sphere_in_water_um2_per_um3": {"400 to 700 nm": 15, "700 to 1350 nm": 5.6}, "mean_interband_ε2_from_800_to_2500_nm": 37}, "ground_state": {"method": "r²SCAN", "program": "our DFT code", "energy_above_hull_meV_per_atom": 0, "magnetic_order": "none"}, "notes_on_the_results": {"notes": ["The free electrons' plasma energy is 3.42 eV (2.7 across c and 4.5 along c). The plasmon is given for light polarised along c, where the crystal conducts best. That polarisation's ε₁ first rises through zero at 1.48 eV, but with an ε₂ of 19 that is too damped to count as a plasmon. The lowest zero that is sharp, or has little loss, is the plasmon at 13.28 eV.", "Up to 8 eV, the mean ε₂ of the transitions between bands has a local peak of 27 at 1.8 eV. For light polarised along c, the ε₂ of the transitions between bands is already over 1 at 0.3 eV, the lowest energy that is looked at, so no onset is given. A clear window, in which it stays under 1 just above the plasmon, is looked for only where the plasmon lies under 5 eV.", "At 633 nm, depending on the polarisation, it reflects 60% across c and 57% along c, a contrast of 3 points.", "The absorption of a small sphere of it in water has no strong, clear peak between 0.5 and 5 eV, but rises to 54 μm² per μm³ by 5 eV. The sphere's plasmon needs ε₁ near −3.5 and a small ε₂.", "From 4.43 eV to 5.27 eV, ε₁ is negative for one polarisation and positive for another, and that is the widest of several such stretches. But to count as hyperbolic it has to be larger in size than ε₂ in both, and no such range is 0.05 eV wide. Within that stretch it comes nearest at 4.60 eV, where ε is 1.5 + 8.3i across c and −2.2 + 10i along c.", "The remaining notes are on the crystal's structure and ground state.", "An estimate puts this formula's other structure higher. It rests on a stored DFT result in VASP's r²SCAN, shifted by a fit to the scale of our DFT code's r²SCAN. Only the shift depends on a structure that a learned potential relaxed."]}, "run_times": {"this_property": ["Our DFT code, r²SCAN single point with independent-particle optics (9 atoms, 468 k-points, 143 bands, k·p interpolation between the k-points): 2.5 min on 4 vCPUs (Intel Xeon)."]}}